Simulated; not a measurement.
{"capacitor": "A film of wurtzite GaN (0001), 8 cation planes thick, at the polar bulk's lattice, between SrO-ended SrIrO₃(001) electrodes", "model": "It's a periodic stack at 0 K, which starts as one domain with abrupt, coherent interfaces, though the search may move their outermost anions. One slab of the electrode joins the film's top to the next image's bottom, which shorts the capacitor. The cell's area is 78.9 Å², each plane has 9 of the film's cations, and the electrodes are strained onto it. Unless a change is named, the film starts stoichiometric, in whole bilayers. Polarisation is counted from the flat, layered form's, so it points to the metal-polar face.", "method": "Plane-wave PAW DFT in VASP 6.6.1 at 520 eV, with 3 irreducible k-points, Gaussian smearing of 0.15 eV and no spin. For each face the learned potential PET-MAD proposed structures, from a basin-hopping search of the registry and the outermost atoms' places, at one orientation of the electrode. Where it found several low ones, they were ranked by three DFT steps each, in a film of 6 cation planes whose middle was held as in the bulk. The whole stack's atoms and its third cell vector were then relaxed in r²SCAN+rVV10, with PET-MAD proposing the steps. Every other method is a single point on that structure. A barrier is the distance from the Fermi level to the film's band edge, extrapolated to its outermost cations along the straight line of the electrostatic potential at its middle's atoms, whose slope is the field. In a polar (001) fluorite that line is fitted with a tail from each face, which falls to 31% a plane, so its field is the one that the middle would have without the faces' distortions. r²SCAN+rVV10's edges are those of a crystal that repeats the film's middle, on a Γ-centred mesh and without spin–orbit coupling. Each other method's edges are those, moved by its difference from r²SCAN+rVV10 in the bulk. r²SCAN+rVV10, PBEsol, LDA and RPBE, whose gaps are too small, are each self-consistent in the whole stack. The values with HSE06's edges keep r²SCAN+rVV10's potential and Fermi level in the stack. The polarisation is the Berry phase of the crystal that repeats the middle, and the displacement field adds the electrons' response to the film's field, by PBEsol's optical permittivity. A layer's offset is null where it lacks a fifth or more of the bulk's anions. A contact is a pair within 1.2 times the sum of its covalent radii, and isn't a bond where anions lie between two metals.", "known_errors": "These ideal interfaces miss our marks against measured ones, which are rough, oxidised and full of defects. Our 52 barriers with HSE06's edges are a mean of 0.6 eV (28%) off, counting three that we couldn't calculate as wholly wrong, and their changes between electrodes 0.47 eV (94%), with 71% of signs right. In GaN the Fermi level always came out too near the valence band, by up to 1.2 eV. In our own tests, HSE06 in the whole stack differed from its edges alone by a mean of 0.15 eV, and by up to 0.7 (25%). An electrode twice as thick moved two stacks' barriers by up to 0.07 eV (3%), and Quantum ESPRESSO matched VASP's PBEsol barriers to a mean of 0.01 eV (under 1%). The barriers' changes on switching also miss our mark. Eight are a mean of 0.7 eV (130%) from measured ones, which is worse than guessing no change. SrRuO₃'s screening length on BaTiO₃ is 2.1 and 3.4 times two measured ones. An electrode twice as thick moved two stacks' changes by 0.05 eV (14 and 10%). Faces of nearly the same energy can have very different barriers, and the search can miss a lower one. Between HfO₂, Hf₀.₅Zr₀.₅O₂ and ZrO₂ on one electrode, beyond the usual shift between those films, 30% of the barriers differed by over 0.25 eV (14% of their mean), and the worst by 2.5 eV, which can reverse the change on switching. So such a difference may come from the face that was found, and not from the film or electrode.", "numerical_checks": "The relaxation took 14 DFT points, and left a largest force of 0.026 eV/Å. A single point with spin ended with moments of up to 0.84 µB, on Ir, and an energy 0.540 eV a cell lower. A finer k-mesh moves PBEsol's barriers by up to 0.006 eV (0.3% of its gap), and the voltage across the film from -1.317 to -1.323 V (by 0%). Spin moves r²SCAN+rVV10's barriers by up to 0.032 eV (1.4% of its gap), and the voltage across the film from -1.468 to -1.530 V (by 4%).", "doubts": ["Some of these results are doubtful; see the notes after them."], "the_film's_bulk": {"lattice": "stress-free", "atoms_in_its_cell": 4, "that_cell's_r²SCAN+rVV10_edges_A": [3.181, 3.181, 5.181], "angles_deg": [90.0, 90.0, 120.0], "gaps_eV": {"r²SCAN+rVV10": 2.32, "PBEsol": 1.91, "LDA": 1.96, "RPBE": 2.01, "TASK": 3.0, "HSE06": 3.25}, "the_polar_phase's_r²SCAN+rVV10_polarisation_across_the_film_uC_per_cm2": 133.9, "its_PBEsol_optical_permittivity": 5.9}, "the_electrodes": {"crystal": "cubic perovskite SrIrO₃", "face": "SrO-ended SrIrO₃(001)", "r²SCAN+rVV10_bulk_a_b_c_A": [3.96, 3.96, 3.96], "principal_strains_to_fit_the_film_percent": [2.2, -1.6], "atomic_planes": 7, "atoms_in_its_first_plane": {"O": 5, "Sr": 5}}, "on_switching": {"about": "The downward state is the upward one inverted. Each polarity has its own lowest interfaces, so these include any change in their bonding or registry, which a real electrode may not follow. The effective screening length is ε₀ times the barrier's change over the displacement field's, and is negative where that bonding outweighs the imperfect screening.", "either_electrode": {"electron_barrier_with_the_polarisation_pointing_away_less_towards_it_eV": {"r²SCAN+rVV10": 1.47, "PBEsol": 1.32, "LDA": 1.35, "RPBE": 1.35, "the_methods_agree_in_sign": "yes", "PBEsol_on_a_finer_k-mesh": 1.32, "r²SCAN+rVV10_with_spin": 1.53}, "r²SCAN+rVV10_effective_screening_length_A": 0.052}}, "polarised_upwards": {"outcome": "It stays polar, with 97% of the bulk's polarisation across its middle.", "between_the_outermost_cation_planes_A": 18.1, "barriers_at_the_bottom_and_top_eV": {"HSE06's edges on r²SCAN+rVV10's line-up": {"for_electrons": [1.38, -0.09], "for_holes": [1.89, 3.36]}, "r²SCAN+rVV10": {"for_electrons": [1.01, -0.46], "for_holes": [1.32, 2.79]}, "PBEsol": {"for_electrons": [0.76, -0.56], "for_holes": [1.16, 2.48]}, "LDA": {"for_electrons": [0.83, -0.52], "for_holes": [1.15, 2.5]}, "RPBE": {"for_electrons": [0.81, -0.54], "for_holes": [1.22, 2.57]}, "PBEsol_on_a_finer_k-mesh": {"for_electrons": [0.76, -0.56], "for_holes": [1.16, 2.48]}, "r²SCAN+rVV10_with_spin": {"for_electrons": [1.04, -0.49], "for_holes": [1.29, 2.82]}}, "upward_field_in_the_film_MV_per_cm": {"r²SCAN+rVV10": -8.1, "PBEsol": -7.3, "LDA": -7.4, "RPBE": -7.5}, "r²SCAN+rVV10_in_the_middle": {"upward_polarisation_of_its_structure_at_no_field_uC_per_cm2": 129.9, "upward_displacement_field_uC_per_cm2": 125.7, "strain_across_the_film_percent": -0.2}, "r²SCAN+rVV10_cation_planes_from_the_bottom": {"height_A": [0.0, 2.59, 5.18, 7.76, 10.35, 12.93, 15.52, 18.1], "cations'_offset_above_their_layer's_anions_A": [0.8, 0.62, 0.62, 0.62, 0.62, 0.62, 0.62, 0.6], "that_offset_in_the_bulk_A": [0.64, 0.64, 0.64, 0.64, 0.64, 0.64, 0.64, 0.64], "states_at_the_Fermi_level_per_eV_and_cation": [0.017, 0.0014, 0.00028, 0.00019, 0.00048, 0.0017, 0.011, 0.074], "cations'_mean_Bader_charge_e": [1.55, 1.62, 1.62, 1.62, 1.62, 1.62, 1.61, 1.51]}, "r²SCAN+rVV10_interfaces": {"bottom": {"outermost_cations_to_the_electrode's_first_plane_A": 3.13, "that_plane's_buckling_A": 0.36, "outermost_non-metals'_heights_beyond_those_cations_A": {"N": [0.6, 0.6, 0.61, 0.63, 0.64, 0.65, 0.67, 0.75, 2.04]}, "contacts_from_the_film_to_the_electrode": [{"pair": "N–O", "per_nm2": 1.3, "shortest_and_mean_A": [1.36, 1.36]}, {"pair": "N–Sr", "per_nm2": 10.1, "shortest_and_mean_A": [2.6, 2.74]}, {"pair": "Ga–Sr", "per_nm2": 12.7, "shortest_and_mean_A": [3.29, 3.57]}], "bonds_between_non-metals": [{"pair": "N–N", "per_nm2": 1.3, "shortest_and_mean_A": [1.33, 1.33]}], "this_face_has_reacted": "The electrode took 1 of the film's N in each cell, against 9 of its cations in a plane.", "Bader_charge_of_the_electrode's_nearer_half_e_per_nm2": 1.52, "outermost_non-metals'_mean_Bader_charges_e": {"N": -1.32}, "search": "PET-MAD relaxed 192 structures, and DFT tried 4. In J/m² over the chosen one they had 0.12, 0.03, 0.00, 0.07 in r²SCAN+rVV10, roughly, and -0.11, -0.02, 0.00, 0.01 on PET-MAD."}, "top": {"outermost_cations_to_the_electrode's_first_plane_A": 2.35, "that_plane's_buckling_A": 1.52, "outermost_non-metals'_heights_beyond_those_cations_A": {"N": [-0.93, -0.69, -0.69, -0.66, -0.65, -0.54, -0.46, -0.38, -0.35]}, "contacts_from_the_film_to_the_electrode": [{"pair": "Ga–O", "per_nm2": 7.6, "shortest_and_mean_A": [1.84, 1.9]}, {"pair": "Ga–Sr", "per_nm2": 16.5, "shortest_and_mean_A": [2.89, 3.41]}], "Bader_charge_of_the_electrode's_nearer_half_e_per_nm2": -2.95, "outermost_non-metals'_mean_Bader_charges_e": {"N": -1.59}, "search": "PET-MAD relaxed 192 structures, and DFT tried 4. In J/m² over the chosen one they had 0.00, 0.02, 0.01, 0.14 in r²SCAN+rVV10, roughly, and 0.00, 0.00, 0.04, 0.18 on PET-MAD."}}, "r²SCAN+rVV10_structure": {"formula": "N72Ga72O50Sr20Ir15", "cell_A": [[0.0, 5.51, 0.0], [-14.316, 2.755, 0.0], [1.022, 0.094, 35.382]], "only_these_atoms_are_printed": "those from 0.7 Å inside the outermost cations' planes to 3.7 Å outside", "atoms_x_y_z_A": "Sr -3.82 6.21 -3.23; O -12.21 6.08 -3.21; Sr -6.73 3.34 -3.21; O -6.51 5.86 -3.20; Sr -12.08 3.51 -3.16; O -0.21 0.48 -3.15; Sr -0.38 3.40 -3.15; O -9.25 3.39 -3.09; Sr -9.43 6.23 -3.04; O -3.88 3.45 -2.87; N -2.82 3.67 -2.04; N -3.12 3.64 -0.75; N -4.69 6.39 -0.67; N -6.33 3.64 -0.65; N -7.94 6.39 -0.64; N -12.64 3.68 -0.63; N -11.02 6.42 -0.61; N -1.58 0.95 -0.60; N -14.24 6.43 -0.60; Ga -14.31 2.77 -0.17; Ga -6.28 5.48 -0.16; Ga -12.67 5.50 -0.10; Ga -4.75 2.69 -0.10; Ga -1.41 2.71 0.03; Ga -3.11 5.64 0.04; Ga -7.60 2.56 0.09; Ga -11.42 2.57 0.13; Ga -9.48 5.87 0.23; N -7.94 2.79 17.41; N -6.25 5.53 17.41; N -12.62 5.49 17.43; N -1.54 2.73 17.45; Ga -14.25 6.41 17.53; N -4.66 2.76 17.56; N -9.50 5.53 17.64; Ga -7.83 6.46 17.69; N -11.14 2.80 17.72; N -3.04 5.54 17.75; Ga -12.87 3.68 18.06; Ga -1.32 0.92 18.07; Ga -6.35 3.71 18.29; Ga -4.79 0.95 18.30; Ga -9.41 3.66 18.31; Ga -11.14 6.43 18.32; Ga -3.09 3.63 18.32; O -14.23 3.85 19.47; O -9.18 3.52 20.13; O -5.09 6.41 20.13; O -11.39 6.21 20.14; O -2.79 3.38 20.15; Sr -14.22 6.09 20.77; Sr -8.82 6.23 20.81; Sr -2.83 0.74 20.94; Sr -5.35 3.45 20.99; Sr -11.44 3.49 20.99"}}, "notes_on_the_results": {"doubts": ["In this stack, the top electrode's planes 1 and 3, counted from the film, rearranged, with atoms up to 0.6 Å (rms) from its crystal's sites.", "In this stack, the bottom face reacted in the search and isn't abrupt, as the electrode took 1 of the film's N in each cell, against 9 of its cations in a plane.", "In this stack, in r²SCAN+rVV10 a band edge at a face is past the Fermi level, so carriers have spilled into the film. "]}, "run_times": ["r²SCAN+rVV10 relaxation of the film's bulk crystal in VASP (4 atoms): 376 s on 32 vCPUs (AMD EPYC).", "r²SCAN+rVV10, PBEsol, LDA, RPBE, TASK band edges of the film's bulk crystal in VASP (4 atoms): 32 s on 32 vCPUs (AMD EPYC).", "HSE06 band edges of the film's bulk crystal in VASP (4 atoms): 191 s on 32 vCPUs (AMD EPYC).", "r²SCAN+rVV10 Berry phases and PBEsol optical permittivity of the film's bulk crystal in VASP (4 atoms): 230 s on 32 vCPUs (AMD EPYC).", "r²SCAN+rVV10 relaxation of an electrode's bulk crystal in VASP (5 atoms): 329 s on 16 vCPUs (AMD EPYC).", "search for an interface's structure with the learned potential PET-MAD, 2 runs (157 atoms): 914 to 951 s each on 32 vCPUs (Intel Xeon).", "first relaxation of a capacitor with the learned potential PET-MAD, 8 runs (193 to 229 atoms): 27 to 41 s each on 8 vCPUs (Intel Xeon).", "r²SCAN+rVV10 relaxation of a capacitor in VASP, with steps from PET-MAD, 9 runs (193 to 229 atoms): 4,829 to 17,061 s each on 32 vCPUs (AMD EPYC, Intel Xeon).", "r²SCAN+rVV10 single point of a capacitor in VASP, with Bader charges by critic2 (229 atoms): 5,048 s on 32 vCPUs (AMD EPYC).", "PBEsol, LDA, RPBE single points of a capacitor in VASP (229 atoms): 5,592 s on 32 vCPUs (AMD EPYC).", "PBEsol single point of a capacitor in VASP (229 atoms): 3,357 s on 32 vCPUs (Intel Xeon).", "r²SCAN+rVV10 single point of a capacitor with spin in VASP (229 atoms): 18,650 s on 32 vCPUs (Intel Xeon).", "single points of a capacitor in VASP, with no result: 4,621 s on 32 vCPUs (AMD EPYC).", "r²SCAN+rVV10 band edges and Berry phase of a crystal that repeats the film's middle in VASP (4 atoms): 49 s on 32 vCPUs (AMD EPYC)."]}